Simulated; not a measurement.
{"formula": "InBr3", "space_group": "C2/m", "property": "the cohesive energy", "method": {"name": "diffusion Monte Carlo on cohesion, starting from the crystal as relaxed in r²SCAN+rVV10", "program": "QMCPACK 4.4.0; Quantum ESPRESSO 7.5", "as_run": ["QMCPACK calculated the energy by diffusion Monte Carlo, with the nodes of LDA's orbitals, for the structure that r²SCAN+rVV10 relaxed, and moved no atom."], "by_quantity": ["cohesive energy: diffusion Monte Carlo"], "in_general": "Fixed-node diffusion Monte Carlo on LDA's orbitals with ccECP pseudopotentials, extrapolated from two supercells and two time steps, without vibrations or spin–orbit coupling. In our tests this set-up missed twelve simple crystals' measurements without zero-point energy (Goldzak et al., 2022) by 0.05 eV per atom on average and 0.12 at most. r²SCAN's average was 0.06. This set-up missed some compounds of Ti or later groups' metals by up to 0.8. Quantum ESPRESSO gives the crystal's orbitals and size corrections, and QMCPACK its energy. The free atoms are QMCPACK's on PySCF's orbitals, or PySCF's alone for H, Li, Be, Na and Mg. Our own scripts extrapolate the energies.", "caveats": ["In our tests, compounds of Ga, Ge, In, Sn, Pb and Bi, whose pseudopotentials have the outer d shell in the core, were bound from 0.5 eV too strongly to 1.2 too weakly for each such atom, so the cohesive energy of InBr₃ may be off by up to 0.30 eV per atom, beyond its error.", "Spin–orbit coupling, which is left out, lowers the free atoms by about 0.17 eV per atom, by measured or calculated levels, so the cohesive energy of InBr₃ is too high by up to about that much, here and in a functional alike.", "The error is that of the walks' statistics and of the extrapolation from two supercells to an endless crystal, with an allowance for the fixed nodes and the pseudopotentials. That allowance, 0.06 eV per atom, mostly cancels between two forms of one formula. But a run scatters by about 0.02, or about its statistical error where that is larger, and such scatter doesn't cancel."]}, "notes": ["QMCPACK calculated the energy by diffusion Monte Carlo, with the nodes of LDA's orbitals, for the structure that r²SCAN+rVV10 relaxed, and moved no atom.", "The error is that of the walks' statistics and of the extrapolation from two supercells to an endless crystal, with an allowance for the fixed nodes and the pseudopotentials. That allowance, 0.06 eV per atom, mostly cancels between two forms of one formula. But a run scatters by about 0.02, or about its statistical error where that is larger, and such scatter doesn't cancel. The statistical error is a chosen aim, which longer walks would lower."], "values": {"cohesive_energy_by_diffusion_Monte_Carlo_in_eV_per_atom": 2.67, "correction_by_diffusion_Monte_Carlo_to_the_cohesive_energy_in_eV_per_atom": null}, "structure": {"cell": {"a": 6.729, "b": 11.648, "c": 6.683, "beta": 109.16}, "sites": [["In", "4g", 0, 0.1665, 0], ["Br", "4i", 0.2321, 0, 0.2477], ["Br", "8j", 0.2474, 0.173, 0.7556]], "relaxed_in": "r²SCAN+rVV10", "starting_structure": "a measured one from the Crystallography Open Database"}, "notes_on_the_results": {"notes": ["Cohesive energy by diffusion Monte Carlo: 2.67 ± 0.07 eV per atom, from free atoms with the same pseudopotentials, without zero-point motion.", "r²SCAN+rVV10 itself gives 2.78 eV per atom. The difference, −0.11, doesn't count as a correction, since this set-up may have a larger error for such a compound.", "The walks were in supercells of 8 and 48 atoms at a time step of 0.025 Ha⁻¹, and in the smaller at 0.05 too. Their cohesive energies were first corrected in LDA, by +0.071 and +0.010 eV per atom for their k-points, and by −0.624 and −0.104 for their size, after Kwee, Zhang and Krakauer (2008). The extrapolation to an endless crystal then changes the larger's by +0.017, and that to no time step by −0.022. The walks' statistics alone give an error of 0.021. In our tests, compounds of Ga, Ge, In, Sn, Pb and Bi, whose pseudopotentials have the outer d shell in the core, were bound from 0.5 eV too strongly to 1.2 too weakly for each such atom, so the cohesive energy of InBr₃ may be off by up to 0.30 eV per atom, beyond its error. Spin–orbit coupling, which is left out, lowers the free atoms by about 0.17 eV per atom, by measured or calculated levels, so the cohesive energy of InBr₃ is too high by up to about that much, here and in a functional alike."], "on_the_method": {"uncertainty_of_the_calculation": {"cohesive energy": "0.07 eV per atom"}}}, "run_times": {"this_calculation": ["Quantum ESPRESSO, LDA ground states without and with the KZK finite-size correction (8 atoms, 4×4×4 k-mesh, 140 Ry cutoff): 97 s on 16 vCPUs (AMD EPYC)."]}}